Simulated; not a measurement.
{"material": "Rh(111) on TiN(001) (rock salt structure)", "family": "metal films on conducting carbides and nitrides", "design": {"metal": "Rh(111)", "substrate": "TiN(001)"}, "interface": "Rh(111) on TiN(001) (rock salt structure)", "metal_structure": "fcc", "model": "A clean film on a clean face, at 0 K. It is strained to a common cell with at least six of its atoms to a layer, and never to a smaller one or a multiple of that, even where the two lattices match, so it usually meets the face at many different sites. The work of adhesion is the work to part them, or twice the metal's surface energy if that is less. The contact angle follows from it by the Young–Dupré equation.", "method": "r²SCAN+rVV10 with PAW at 450 eV, in the DFT code. The learned potential PET-MAD searched for the face's reconstruction and the film's placing, and DFT relaxed the lowest that it found, with the ceramic's lower half held and the film's outer layers rigid. There is no dipole correction. Each material's crystal and surface energy, and an insulator's band edges, were calculated once beforehand, and aren't among this design's timed runs.", "check_against_measurements": {"summary": "The work of adhesion was compared with published wetting, mostly read at second hand (Samsonov 1980, Xiao 1996, Nicholas 1998, Frage 2002, and others). Nearly all is of liquid drops, whose works were divided by 0.78, the median ratio of the liquids' measured tensions to the calculated surface energies. Only six pairs on these crystals were scored, too few for a verdict. Changes between Ag, Cu, Co and Ni on TiN were 0.89 J/m² off, against 1.68 for predicting none. The one change of substrate was 2.7 J/m² off, against a single doubtful angle for Co on ZrN, so the least change is supported only for a change of metal. On TiN and TiC, Ag, Cu, Co and Sn came out 0.5 to 1.2 J/m² too high. Pairs that reacted in the laboratory or were disputed were left out, though some are allowed here, such as Co on TiC. The angle was not scored, and the height is unchecked. Those six are all on the rock salt structure. Two that were found later, Cu on Mo₂C and Ag on Ti₂SnC, were missed by 0.1 and 0.2 J/m². The second was calculated to wet fully, so its value is just twice silver's surface energy. The other structures are unchecked, as are films of Sb, Bi and compounds.", "properties": {"work of adhesion": {"bar": "missed, with an error in a change of 1.30 J/m² where at most 0.45 was allowed, on 4 independent changes where 8 were needed", "least_change_taken_as_resolved": "1.5 J/m²"}}}, "work_of_adhesion_J_per_m2": 3.06, "work_to_part_J_per_m2": 3.06, "work_to_part_before_sides_relax_J_per_m2": 4.65, "work_to_part_by_PET_MAD_J_per_m2": 2.0, "contact_angle_degrees": 82, "metal_surface_energy_J_per_m2": 2.67, "ceramic_surface_energy_mean_of_both_faces_J_per_m2": 1.86, "first_layer_above_highest_ceramic_atom_angstrom": 2.18, "first_layer_to_nearest_ceramic_atom": {"Rh–Ti": {"least_angstrom": 2.46, "mean_angstrom": 2.58}, "Rh–N": {"least_angstrom": 2.13, "mean_angstrom": 2.77}}, "area_angstrom2": 89.3, "film_principal_strains": [-0.0024, -0.0401], "angle_as_laid_between_film_shortest_in_plane_bond_and_face_shortest_repeat_degrees": 4.4, "k_mesh": [3, 3, 1], "structure_relaxed_by_PET_MAD": {"cell_angstrom": [[2.988, 8.963, 0.0], [-8.963, 2.988, 0.0], [0.0, 0.0, 26.49]], "elements": ["Ti", "Ti", "Ti", "Ti", "Ti", "Ti", "Ti", "Ti", "Ti", "Ti", "N", "N", "N", "N", "N", "N", "N", "N", "N", "N", "Ti", "Ti", "Ti", "Ti", "Ti", "Ti", "Ti", "Ti", "Ti", "Ti", "N", "N", "N", "N", "N", "N", "N", "N", "N", "N", "Ti", "Ti", "Ti", "Ti", "Ti", "Ti", "Ti", "Ti", "Ti", "Ti", "N", "N", "N", "N", "N", "N", "N", "N", "N", "N", "Ti", "Ti", "Ti", "Ti", "Ti", "Ti", "Ti", "Ti", "Ti", "Ti", "N", "N", "N", "N", "N", "N", "N", "N", "N", "N", "Rh", "Rh", "Rh", "Rh", "Rh", "Rh", "Rh", "Rh", "Rh", "Rh", "Rh", "Rh", "Rh", "Rh", "Rh", "Rh", "Rh", "Rh", "Rh", "Rh", "Rh", "Rh", "Rh", "Rh", "Rh", "Rh", "Rh", "Rh", "Rh", "Rh", "Rh", "Rh", "Rh", "Rh", "Rh", "Rh", "Rh", "Rh", "Rh", "Rh", "Rh", "Rh", "Rh", "Rh", "Rh", "Rh", "Rh", "Rh", "Rh", "Rh", "Rh", "Rh", "Rh", "Rh", "Rh", "Rh", "Rh", "Rh", "Rh", "Rh"], "positions_angstrom": [[-4.482, 4.481, 5.66], [-4.482, 7.469, 5.66], [-4.482, 10.456, 5.66], [-1.494, 4.481, 5.66], [-1.494, 7.469, 5.66], [-1.494, 10.456, 5.66], [-7.469, 4.481, 5.66], [1.494, 4.481, 5.66], [1.494, 7.469, 5.66], [-1.494, 1.493, 5.66], [-5.976, 5.975, 5.5], [-5.976, 8.963, 5.5], [2.987, 8.963, 5.5], [-2.988, 5.975, 5.5], [-2.988, 8.963, 5.5], [-5.976, 2.987, 5.5], [-0.0, 2.987, 5.5], [-0.0, 5.975, 5.5], [-0.0, 8.963, 5.5], [-2.988, 2.987, 5.5], [-5.975, 2.988, 7.657], [-5.975, 5.975, 7.657], [-5.975, 8.963, 7.657], [-2.988, 2.988, 7.657], [-2.988, 5.975, 7.657], [-2.988, 8.963, 7.657], [0.0, 0.0, 7.657], [-0.0, 2.988, 7.657], [-0.0, 5.975, 7.657], [-0.0, 8.963, 7.657], [-4.482, 4.481, 7.657], [-4.482, 7.469, 7.657], [-4.482, 10.457, 7.657], [-1.494, 4.481, 7.657], [-1.494, 7.469, 7.657], [-4.482, 1.494, 7.657], [-7.469, 4.481, 7.657], [1.494, 4.481, 7.657], [1.494, 7.469, 7.657], [-1.494, 1.494, 7.657], [-4.483, 4.483, 9.757], [-4.482, 7.472, 9.758], [-4.483, 10.455, 9.764], [-1.491, 4.474, 9.754], [-1.488, 7.467, 9.751], [-4.48, 1.498, 9.761], [-7.474, 4.486, 9.756], [1.494, 4.491, 9.759], [1.497, 7.475, 9.765], [-1.492, 1.488, 9.765], [-5.969, 5.98, 9.819], [-5.966, 8.97, 9.827], [0.009, 0.0, 9.826], [-2.99, 5.972, 9.816], [-2.986, 8.966, 9.834], [-5.972, 2.985, 9.835], [0.004, 2.99, 9.812], [0.003, 5.974, 9.811], [-0.002, 8.963, 9.824], [-2.992, 2.982, 9.824], [-5.995, 3.013, 11.978], [-5.991, 6.005, 11.99], [-6.0, 9.024, 12.03], [-2.96, 2.941, 12.014], [-2.963, 5.951, 11.985], [-2.962, 8.929, 11.978], [2.985, 9.059, 12.065], [0.016, 3.03, 12.066], [-0.016, 5.939, 12.056], [0.01, 8.877, 12.042], [-4.484, 4.49, 11.875], [-4.478, 7.463, 11.878], [-4.47, 10.45, 11.931], [-1.498, 4.47, 11.791], [-1.496, 7.456, 11.808], [-1.499, 10.466, 11.926], [-7.46, 4.5, 11.818], [1.5, 4.496, 11.802], [1.496, 7.475, 11.81], [-1.493, 1.489, 11.806], [-2.115, 5.891, 14.423], [-2.304, 3.302, 14.427], [0.458, 9.673, 14.449], [0.226, 7.083, 14.43], [-4.328, 7.308, 14.008], [-4.524, 4.674, 14.004], [-4.696, 2.05, 14.066], [-1.932, 8.469, 14.405], [-6.56, 8.678, 14.449], [-6.743, 6.094, 14.445], [-6.931, 3.516, 14.416], [-4.172, 9.929, 14.087], [0.031, 4.494, 14.428], [-9.123, 4.894, 14.435], [-6.355, 11.271, 14.457], [-1.302, 7.13, 16.649], [-1.497, 4.546, 16.656], [-1.695, 1.962, 16.665], [1.095, 8.329, 16.664], [-3.508, 8.522, 16.493], [-3.709, 5.926, 16.503], [-3.909, 3.336, 16.505], [-1.11, 9.722, 16.599], [-5.66, 9.902, 16.625], [-5.854, 7.321, 16.618], [-6.051, 4.736, 16.603], [-3.276, 11.105, 16.526], [-8.065, 8.719, 16.663], [-8.264, 6.121, 16.661], [-8.463, 3.525, 16.657], [-0.423, 8.367, 18.803], [-0.622, 5.778, 18.803], [-0.822, 3.188, 18.803], [-1.021, 0.599, 18.803], [-2.614, 9.761, 18.803], [-2.813, 7.172, 18.803], [-3.012, 4.583, 18.803], [-3.212, 1.993, 18.803], [-4.805, 11.155, 18.803], [-5.004, 8.566, 18.803], [-5.203, 5.977, 18.803], [-5.403, 3.388, 18.803], [-7.195, 9.96, 18.803], [-7.394, 7.371, 18.803], [-7.594, 4.782, 18.803], [-2.15, 5.844, 20.99], [-2.349, 3.255, 20.99], [0.44, 9.628, 20.99], [0.241, 7.039, 20.99], [-4.34, 7.238, 20.99], [-4.54, 4.649, 20.99], [-4.739, 2.06, 20.99], [-1.95, 8.433, 20.99], [-6.531, 8.632, 20.99], [-6.73, 6.043, 20.99], [-6.93, 3.454, 20.99], [-4.141, 9.828, 20.99], [0.042, 4.45, 20.99], [-9.121, 4.848, 20.99], [-6.332, 11.222, 20.99]]}, "structure_relaxed_by_DFT": {"cell_angstrom": [[2.988, 8.963, 0.0], [-8.963, 2.988, 0.0], [0.0, 0.0, 26.49]], "elements": ["Ti", "Ti", "Ti", "Ti", "Ti", "Ti", "Ti", "Ti", "Ti", "Ti", "N", "N", "N", "N", "N", "N", "N", "N", "N", "N", "Ti", "Ti", "Ti", "Ti", "Ti", "Ti", "Ti", "Ti", "Ti", "Ti", "N", "N", "N", "N", "N", "N", "N", "N", "N", "N", "Ti", "Ti", "Ti", "Ti", "Ti", "Ti", "Ti", "Ti", "Ti", "Ti", "N", "N", "N", "N", "N", "N", "N", "N", "N", "N", "Ti", "Ti", "Ti", "Ti", "Ti", "Ti", "Ti", "Ti", "Ti", "Ti", "N", "N", "N", "N", "N", "N", "N", "N", "N", "N", "Rh", "Rh", "Rh", "Rh", "Rh", "Rh", "Rh", "Rh", "Rh", "Rh", "Rh", "Rh", "Rh", "Rh", "Rh", "Rh", "Rh", "Rh", "Rh", "Rh", "Rh", "Rh", "Rh", "Rh", "Rh", "Rh", "Rh", "Rh", "Rh", "Rh", "Rh", "Rh", "Rh", "Rh", "Rh", "Rh", "Rh", "Rh", "Rh", "Rh", "Rh", "Rh", "Rh", "Rh", "Rh", "Rh", "Rh", "Rh", "Rh", "Rh", "Rh", "Rh", "Rh", "Rh", "Rh", "Rh", "Rh", "Rh", "Rh", "Rh"], "positions_angstrom": [[-4.482, 4.481, 5.66], [-4.482, 7.469, 5.66], [-4.482, 10.456, 5.66], [-1.494, 4.481, 5.66], [-1.494, 7.469, 5.66], [-1.494, 10.456, 5.66], [-7.469, 4.481, 5.66], [1.494, 4.481, 5.66], [1.494, 7.469, 5.66], [-1.494, 1.493, 5.66], [-5.976, 5.975, 5.5], [-5.976, 8.963, 5.5], [2.987, 8.963, 5.5], [-2.988, 5.975, 5.5], [-2.988, 8.963, 5.5], [-5.976, 2.987, 5.5], [-0.0, 2.987, 5.5], [-0.0, 5.975, 5.5], [-0.0, 8.963, 5.5], [-2.988, 2.987, 5.5], [-5.975, 2.988, 7.657], [-5.975, 5.975, 7.657], [-5.975, 8.963, 7.657], [-2.988, 2.988, 7.657], [-2.988, 5.975, 7.657], [-2.988, 8.963, 7.657], [0.0, 0.0, 7.657], [0.0, 2.988, 7.657], [0.0, 5.975, 7.657], [0.0, 8.963, 7.657], [-4.482, 4.481, 7.657], [-4.482, 7.469, 7.657], [-4.482, 10.457, 7.657], [-1.494, 4.481, 7.657], [-1.494, 7.469, 7.657], [-4.482, 1.494, 7.657], [-7.469, 4.481, 7.657], [1.494, 4.481, 7.657], [1.494, 7.469, 7.657], [-1.494, 1.494, 7.657], [-4.484, 4.483, 9.765], [-4.479, 7.47, 9.764], [-4.485, 10.459, 9.765], [-1.489, 4.467, 9.771], [-1.484, 7.461, 9.764], [-4.477, 1.493, 9.765], [-7.478, 4.49, 9.768], [1.492, 4.496, 9.775], [1.494, 7.48, 9.782], [-1.491, 1.483, 9.781], [-5.973, 5.982, 9.81], [-5.97, 8.972, 9.815], [0.005, 0.001, 9.811], [-2.99, 5.969, 9.808], [-2.986, 8.965, 9.827], [-5.976, 2.985, 9.827], [0.001, 2.99, 9.791], [0.001, 5.974, 9.792], [-0.003, 8.963, 9.81], [-2.992, 2.98, 9.814], [-6.006, 3.008, 12.002], [-6.005, 6.002, 12.011], [-5.991, 9.023, 12.043], [-2.966, 2.937, 12.028], [-2.953, 5.948, 12.003], [-2.952, 8.925, 11.999], [2.986, 9.051, 12.114], [0.007, 3.024, 12.125], [-0.008, 5.945, 12.118], [0.001, 8.882, 12.105], [-4.486, 4.489, 11.875], [-4.482, 7.463, 11.878], [-4.476, 10.454, 11.909], [-1.497, 4.47, 11.753], [-1.493, 7.439, 11.763], [-1.498, 10.459, 11.905], [-7.469, 4.508, 11.772], [1.498, 4.496, 11.757], [1.498, 7.475, 11.771], [-1.496, 1.498, 11.768], [-2.115, 5.89, 14.402], [-2.304, 3.294, 14.405], [0.461, 9.668, 14.41], [0.217, 7.089, 14.396], [-4.33, 7.292, 13.994], [-4.525, 4.67, 13.995], [-4.703, 2.054, 14.04], [-1.936, 8.475, 14.389], [-6.566, 8.668, 14.416], [-6.756, 6.084, 14.405], [-6.931, 3.504, 14.382], [-4.17, 9.913, 14.057], [0.034, 4.491, 14.395], [-9.107, 4.88, 14.404], [-6.347, 11.256, 14.421], [-1.31, 7.128, 16.623], [-1.505, 4.545, 16.628], [-1.698, 1.96, 16.632], [1.09, 8.33, 16.629], [-3.511, 8.531, 16.478], [-3.714, 5.931, 16.463], [-3.9, 3.332, 16.48], [-1.105, 9.711, 16.591], [-5.682, 9.9, 16.6], [-5.874, 7.322, 16.59], [-6.072, 4.734, 16.578], [-3.287, 11.114, 16.522], [-8.076, 8.718, 16.63], [-8.275, 6.12, 16.628], [-8.472, 3.524, 16.628], [-0.426, 8.367, 18.774], [-0.625, 5.777, 18.774], [-0.824, 3.188, 18.774], [-1.023, 0.599, 18.774], [-2.617, 9.761, 18.774], [-2.816, 7.172, 18.774], [-3.015, 4.582, 18.774], [-3.214, 1.993, 18.774], [-4.808, 11.155, 18.774], [-5.007, 8.566, 18.774], [-5.206, 5.976, 18.774], [-5.405, 3.387, 18.774], [-7.198, 9.96, 18.774], [-7.397, 7.371, 18.774], [-7.596, 4.781, 18.774], [-2.152, 5.844, 20.961], [-2.351, 3.254, 20.961], [0.437, 9.628, 20.961], [0.238, 7.039, 20.961], [-4.343, 7.238, 20.961], [-4.542, 4.649, 20.961], [-4.741, 2.059, 20.961], [-1.953, 8.433, 20.961], [-6.534, 8.632, 20.961], [-6.733, 6.043, 20.961], [-6.932, 3.454, 20.961], [-4.144, 9.827, 20.961], [0.039, 4.45, 20.961], [-9.123, 4.848, 20.961], [-6.335, 11.222, 20.961]]}, "notes_on_the_results": {"warnings": ["The ceramic's highest atom, from which the height is taken, is one Ti that stands 0.20 Å higher than the top of the bare face. It needn't have risen alone."]}, "run_times": ["search of a film's placings with PET-MAD (140 atoms): 54 s on 16 vCPUs (Intel Xeon).", "r²SCAN+rVV10 relaxation of a slab, 5 runs (60 to 140 atoms): 23 to 592 s each on 16 vCPUs (AMD EPYC, Intel Xeon)."]}